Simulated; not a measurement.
{"formula": "YScCr2O6", "space_group": "R3", "property": "band gap and magnetic moments under pressure", "method": {"name": "r²SCAN+U (U = 1 eV on Cr), from cells of slightly less and more volume with the shape and atoms relaxed, at 0 K", "program": "dft", "known_error": "In our tests of r²SCAN on nine mostly stiff crystals without moments, the gap's dE/d ln V was on average 1.0 eV from the measured one and its dE/dP 7 meV per GPa, though a soft crystal's error per GPa can be many times that, and those tests say nothing of a magnet's slopes."}, "notes": ["The remaining notes are on the crystal's structure and ground state.", "In our tests on oxides, the gap in r²SCAN with a U missed measured ones by 0.5 eV on average, and was about as often too wide as too narrow.", "r²SCAN+U can choose the wrong magnetic order, or give one to a crystal that really has none."], "values": {"gap_slope_with_pressure_meV_per_GPa": 11.7, "gap_slope_with_log_volume_eV": -2.02, "least_direct_gap_slope_with_log_volume_eV": -2.05, "log_moment_slope_with_log_volume": 0.21, "hydrostatic_bulk_modulus_GPa": 173}, "structure": {"cell": {"a": 5.29, "c": 13.541}, "sites": [["Y", "3a", 0, 0, 0], ["Sc", "3a", 0, 0, 0.4866], ["Cr", "3a", 0, 0, 0.2746], ["Cr", "3a", 0, 0, 0.7774], ["O", "9b", 0.0134, 0.3824, 0.5343], ["O", "9b", 0.0201, 0.607, 0.0373]], "relaxed_in": "r²SCAN+U (U = 1 eV on Cr)", "starting_structure": "a calculated one from the Alexandria database"}, "ground_state": {"method": "r²SCAN+U", "program": "dft", "energy_above_hull_meV_per_atom": 63, "band_gap_eV": 3.09, "magnetic_order": "antiferromagnetic"}, "notes_on_the_results": {"notes": ["With 2% less and more volume (steps of 0.02 in ln V), and the shape and atoms relaxed, in the same magnetic order, the pressure changes by +3.58 and −3.35 GPa, which is a bulk modulus of 173 GPa. Each 1% of volume changes a by 0.20% and c by 0.60%.", "The r²SCAN+U gap changes by +39 meV when squeezed and by −41 meV when stretched, so dE/d ln V is −2.02 eV and dE/dP is 11.7 meV per GPa.", "The least direct gap changes by +40 meV when squeezed and by −42 meV when stretched, so its dE/d ln V is −2.05 eV and its dE/dP is 11.9 meV per GPa.", "The integral of the spin density's size, which is 0.61 μB per atom, changes by −0.42% when squeezed and by +0.44% when stretched, so d ln m/d ln V is 0.21."]}, "run_times": {"this_property": ["r²SCAN+U relaxation in a fixed cell, 5 runs (20 atoms, 196 k-points, spin-polarised): from 14 s (2 steps) to 42 s (5 steps) on 16 vCPUs, summing to 1.9 min.", "r²SCAN+U single point with band energies, 3 runs (20 atoms, 196 k-points, spin-polarised): from 16 s (bands at 35 k-points) to 20 s (bands at 29 k-points) on 16 vCPUs (AMD EPYC), summing to 52 s.", "Together these used 44 vCPU-minutes."]}}